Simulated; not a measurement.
{"what": "Modifying a surface, as before an etch: added Cl, on bare Al(100)", "coverage": "12 Cl atoms in the cell, which is 9.4 per nm², or 3/4 for each (1×1) cell of the unreconstructed face", "series": "The coverage changes, through 1, 4, 8, 12, 16 and 24 in the cell.", "method": "Plane-wave PAW DFT in our DFT code, with a smooth cutoff centred on 570 eV, a Γ-centred 3×3 mesh, a dipole correction, and Gaussian smearing of 0.2 eV, extrapolated to zero. Slabs and gases were relaxed in r²SCAN+rVV10. RPBE and rev-vdW-DF2 are single points on the r²SCAN+rVV10 structures and lattice, and of those only rev-vdW-DF2 has dispersion. The cell keeps the untreated lattice, so a modified layer can be strained. Energies have no zero-point, thermal or spin–orbit terms, and none is a barrier. Each slab's energy had a search for lower electronic states, spin-polarised ones included. Each gas is the lowest of a few shapes, in each functional's own lowest spin, which needn't be the measured ground state.", "starting_surface": "Al₈₀, over 127.3 Å². The slab was cut from the bulk crystal, with 5 atomic layers. The lowest 2 are held at the bulk's places.", "search": "Basin hopping with short anneals, on the learned potentials PET-MAD-XS and PET-MAD-S (1.6), which have no spin, tried 17,120 structures, with the added atoms on the surface, in its bonds and beneath it. From the lowest, 400 more were tried on another learned potential. The lowest structures at a lower coverage (repeated at other sites) and with other added elements were also tried here, first on a learned potential. The surface's own atoms could move, but none was added or lost. A structure didn't count if a molecule had come off, if two like added atoms had bonded, if one lay among the held atoms, or if it stood over 6 Å above the starting top. DFT calculated 20 of them and relaxed 13, with PET-MAD-S choosing the optimiser's steps. DFT ranked them without spin, apart from the few that had a search for lower states. The lowest in this cell needn't be the real surface's form, nor one that it can reach.", "known_errors": "This kind's check against measurements passed for structures, and missed for energies and levels. In r²SCAN+rVV10, 25 bond lengths of adatoms on metals, Si and Ge were off by a mean 1.3% (0.03 Å), and the commonest site was right in all 30 layers, though for I on Ni(100) the lowest structure was a rebuilt one, and not the measured overlayer. It overbound H, O, Cl and I on metals by a mean 12% of the bond to the free atom (0.41 eV in 14 cases, against a mark of 8%), and by 28% in the four with a halogen. On those 14, rev-vdW-DF2 erred by 12% and RPBE by 5%. They take the lowest calculated coverage, which can be below the measured one. In r²SCAN+rVV10, eight changes of a work function, ionisation energy or electron affinity were off by a mean 38% (0.51 eV, against a mark of 25%), and 11 of 12 measured signs were right. The largest error was 87% (2.6 eV), for O on diamond, where the search found a rebuilt layer that the real surface needn't have. Against nine measured enthalpies of reactions among main-group gases, the bare electronic energies were off by a mean 2% (0.16 eV) in r²SCAN+rVV10, 8% in RPBE, 5% in rev-vdW-DF2 and 2% in HSE06. Against four of tungsten's fluorides, which also lack spin–orbit coupling, r²SCAN+rVV10 overbound by a mean 7% (0.9 eV). Removal energies haven't been checked against measurements, and aren't etch rates. They can jump by several eV between coverages, with how well the hole heals. Of about 1,600 whose remaining atoms another calculation also reached, a fifth were over 10% lower with the rest in its lowest known form. RPBE's removal energies can be far below the others'. In one test each on Si, TiN and HfO₂, relaxing the slabs in RPBE at its own volume raised them by 1, 5 and 19% (up to 0.65 eV), which closed under a fifth of that difference. A second search, twice as hard and from another seed, ended over 0.05 eV a cell above or below the first in 3 of 78 plain overlayers, and in 33 of 76 rebuilt layers. Those 33 differed by a median 3% of the mean reaction energy (0.04 eV), and four by over 10%. On the same structures and one k-point, VASP differed from our DFT code by a mean 0.7% in both 173 reaction energies (0.01 eV) and 100 removal energies (0.03 eV). Lower structures can still have been missed. A rebuilt layer's shift of levels depends on the structure that its search ended in, which all the methods share. In 76 such layers a second search moved it by a mean 22% (0.24 eV) in r²SCAN+rVV10, and by up to 2 eV, with a change of sign. It moved 78 plain overlayers' shifts by a mean 4%, and seven of those by 0.05 to 0.5 eV.", "lowest_structure_in_r²SCAN+rVV10": "Back bonds broken in the cell: 27. Added atoms that lie beneath a neighbour: 4. Atoms other than H, N, O, S and halogens that lie over 1.2 Å from the starting places that they best match: 4 Al (up to 4.7 Å; 4 lifted by over 1.5 Å, and at most 3.4). New bonds among the surface's own atoms: 3 Al–Al.", "reaction_energies_eV (negative is downhill)": [{"reaction": "1/2 Cl₂(g) → Cl(surface)", "mean_from_the_starting_surface": {"r²SCAN+rVV10": -2.4, "RPBE": -1.94, "rev-vdW-DF2": -2.22}, "methods_on_its_sign": "they agree", "mean_from_8_to_12_in_the_cell": {"r²SCAN+rVV10": -2.41, "RPBE": -1.88, "rev-vdW-DF2": -2.19}}, {"reaction": "Cl(g) → Cl(surface)", "mean_from_the_starting_surface": {"r²SCAN+rVV10": -3.71, "RPBE": -3.24, "rev-vdW-DF2": -3.64}, "methods_on_its_sign": "they agree"}, {"reaction": "HCl(g) → Cl(surface) + 1/2 H₂(g)", "mean_from_the_starting_surface": {"r²SCAN+rVV10": -1.44, "RPBE": -1.04, "rev-vdW-DF2": -1.36}, "methods_on_its_sign": "they agree"}], "taking_off_an_atom": {"about": "The energy to take one atom of the surface into the gas, alone or with ligands from within 5 Å. PET-MAD-S ranked up to 12 unlike atoms that have enough within that reach, mostly with only their own and the nearest others, and DFT relaxed what the easiest of those left behind. That had no further search, so each value is an upper bound on its reaction's energy in this cell. A lone atom was taken from a modified site. Bonds and moves are net changes, since a like atom can drop into the hole. Only these products were tried.", "from_this_surface": [{"leaves_as": "AlCl₂(g)", "its_unpaired_electrons_in_r²SCAN+rVV10": 1, "energy_eV": {"r²SCAN+rVV10": 2.39, "RPBE": 1.44, "rev-vdW-DF2": 2.31}, "methods_on_the_sign": "they agree", "bonds_cut": {"Al–Cl": 2}, "net_bonds_gained_by_the_rest": {"Al–Cl": 1}, "its_ligands": "It had 2 of its 2 ligands already.", "atoms_tried": 7, "largest_move_of_the_rest_Å": 1.77}, {"leaves_as": "AlCl(g)", "its_unpaired_electrons_in_r²SCAN+rVV10": 0, "energy_eV": {"r²SCAN+rVV10": 2.37, "RPBE": 1.71, "rev-vdW-DF2": 2.05}, "methods_on_the_sign": "they agree", "bonds_cut": {"Al–Cl": 3}, "net_bonds_gained_by_the_rest": {"Al–Cl": 3}, "its_ligands": "It had 1 of its 1 ligand already.", "atoms_tried": 7, "largest_move_of_the_rest_Å": 1.6}, {"leaves_as": "AlCl₃(g)", "its_unpaired_electrons_in_r²SCAN+rVV10": 0, "energy_eV": {"r²SCAN+rVV10": 1.19, "RPBE": 0.04, "rev-vdW-DF2": 1.12}, "methods_on_the_sign": "they agree", "bonds_cut": {"Al–Cl": 2}, "net_bonds_gained_by_the_rest": {"Al–Cl": 1}, "its_ligands": "It had 3 of its 3 ligands already.", "atoms_tried": 7, "largest_move_of_the_rest_Å": 0.78}], "from_the_starting_surface": [{"leaves_as": "Al(g)", "its_unpaired_electrons_in_r²SCAN+rVV10": 1, "energy_eV": {"r²SCAN+rVV10": 4.15, "RPBE": 3.53, "rev-vdW-DF2": 3.69}, "methods_on_the_sign": "they agree", "bonds_cut": {"Al–Al": 8}, "atoms_tried": 1, "largest_move_of_the_rest_Å": 0.09}]}, "the_modified_layer": {"about": "All in r²SCAN+rVV10, as means over each group. For the surface's own atoms, two numbers are the values before and after the modification. Bonds are judged by distance. A back bond joins two of the starting surface's atoms, other than H and terminal groups, and counts as broken once it's 25% longer or another atom has gone into it. ICOHP (more negative for a stronger covalent bond, and not a bond energy) and the bond order ICOBI come from our DFT code's own, still provisional projection, and compare only between bonds of the same elements. Bader's charges are left out where their basins are in doubt. Löwdin's depend on the projection, and show only trends.", "added_atoms": [{"atoms": "6 Cl, bonded to 1 Al", "height_over_those_Å": 1.25, "Löwdin_charge_e": -0.26, "Cl–Al": {"length_Å": 2.088, "ICOHP_eV": -7.27, "ICOBI": 0.93}}, {"atoms": "4 Cl, bonded to 2 Al, with at least one of those over 0.6 Å above it", "height_over_those_Å": 0.38, "Löwdin_charge_e": -0.17, "Cl–Al": {"length_Å": 2.334, "range_Å": [2.22, 2.48], "ICOHP_eV": -4.38, "ICOBI": 0.52}}, {"atoms": "2 Cl, bonded to 2 Al", "height_over_those_Å": 1.1, "Löwdin_charge_e": -0.14, "Cl–Al": {"length_Å": 2.313, "range_Å": [2.24, 2.4], "ICOHP_eV": -4.38, "ICOBI": 0.54}}], "lowest_and_highest_added_atom_over_the_starting_top_Å": [1.73, 5.01], "mean_distance_to_the_nearest_like_added_atom_Å": {"Cl": 3.5}, "the_surface's_atoms": [{"atoms": "6 Al, bonded to 1 Cl of the added atoms", "rise_Å": -0.08, "Bader_charge_e": [0.0, null], "change_of_Löwdin_charge_e": 0.15, "back_bonds_an_atom": {"before": 8.0, "kept": 6.7, "broken": 1.3}, "kept_back_bonds": {"to": "Al", "length_Å": [2.843, 2.799], "ICOHP_eV": [-1.96, -2.16], "ICOBI": [0.306, 0.331]}}, {"atoms": "1 lifted Al, bonded to 1 Cl of the added atoms", "rise_Å": 1.6, "Bader_charge_e": [0.0, null], "change_of_Löwdin_charge_e": 0.35, "back_bonds_an_atom": {"before": 8.0, "kept": 1.0, "broken": 7.0, "new": {"Al": 3.0}}, "kept_back_bonds": {"to": "Al", "length_Å": [2.82, 2.633], "ICOHP_eV": [-2.58, -3.18], "ICOBI": [0.39, 0.525]}}, {"atoms": "1 lifted Al, bonded to 3 Cl of the added atoms", "rise_Å": 2.11, "Bader_charge_e": [0.0, null], "change_of_Löwdin_charge_e": 0.68, "back_bonds_an_atom": {"before": 8.0, "kept": 1.0, "broken": 7.0}, "kept_back_bonds": {"to": "Al", "length_Å": [2.82, 2.569], "ICOHP_eV": [-2.58, -4.07], "ICOBI": [0.39, 0.645]}}, {"atoms": "2 lifted Al, bonded to 4 Cl of the added atoms", "rise_Å": 3.27, "Bader_charge_e": [0.0, null], "change_of_Löwdin_charge_e": 0.87, "back_bonds_an_atom": {"before": 8.0, "kept": 0.0, "broken": 8.0}}], "broken_back_bonds_in_the_cell": 27}, "levels_eV": {"work_function_before_and_after": {"r²SCAN+rVV10": [4.42, 5.57], "RPBE": [4.24, 5.43], "rev-vdW-DF2": [4.44, 5.64]}, "its_change": {"r²SCAN+rVV10": 1.15, "RPBE": 1.19, "rev-vdW-DF2": 1.2}}, "other_structures": {"others_that_r²SCAN+rVV10_relaxed_to_within_0.01_to_0.2_eV_a_cell": 5, "some_with_other_sites_or_bonds (which needn't be the next lowest)": [{"r²SCAN+rVV10_energy_above_this_one_eV_a_cell": 2.66, "added_atoms": "8 Cl bonded to 2 Al; 4 Cl bonded to 1 Al. Broken bonds of the surface's own: 0."}]}, "structure": {"about": "Relaxed in r²SCAN+rVV10, in Cartesian Å, and without its 48 deepest atoms.", "cell": [[11.281, 0.0, 0.0], [0.0, 11.281, 0.0], [0.0, 0.0, 27.0]], "added": ["Cl 1.25 6.14 15.07", "Cl 4.92 5.41 14.94", "Cl 4.47 1.08 13.93", "Cl 8.10 6.77 13.83", "Cl 8.50 0.02 13.75", "Cl 10.40 3.99 13.11", "Cl 6.64 3.85 12.35", "Cl 1.27 0.95 12.31", "Cl 11.19 7.34 12.09", "Cl 3.36 9.58 11.97", "Cl 2.31 4.86 11.97", "Cl 5.33 6.91 11.78"], "others": ["Al 6.30 5.78 13.43", "Al 0.55 5.54 13.21", "Al 3.48 0.57 12.17", "Al 8.46 11.27 11.66", "Al 9.79 7.02 10.07", "Al 7.21 4.24 10.03", "Al 7.07 7.04 10.02", "Al 9.93 4.22 9.98", "Al 1.34 1.51 9.97", "Al 7.00 9.84 9.95", "Al 9.83 1.45 9.92", "Al 7.04 1.39 9.92", "Al 9.81 9.85 9.89", "Al 1.39 4.21 9.89", "Al 4.25 1.40 9.86", "Al 4.25 9.89 9.85", "Al 5.65 5.63 8.09", "Al 0.03 8.46 8.09", "Al 5.64 2.89 8.07", "Al 0.01 11.27 8.05", "Al 11.28 5.70 8.05", "Al 2.83 5.65 8.04", "Al 2.82 8.45 8.04", "Al 2.77 0.01 8.02", "Al 5.64 8.39 8.02", "Al 2.85 2.85 8.01", "Al 8.46 2.84 7.95", "Al 8.43 8.45 7.94", "Al 8.45 11.28 7.93", "Al 8.50 5.65 7.93", "Al 5.68 0.01 7.92", "Al 11.22 2.85 7.88"]}, "run_times": ["r²SCAN+rVV10 relaxation of the starting surface in our DFT code, with other functionals' single points (80 atoms): 483 s on 16 vCPUs (AMD EPYC).", "r²SCAN+rVV10 relaxations of a gas in our DFT code, with other functionals' single points, 8 runs (1 to 4 atoms): 29 to 1,596 s each on 8 vCPUs (AMD EPYC, Intel Xeon).", "relaxations with the treatment undone, on the learned potential PET-MAD-S (1.6): 32 s on 32 vCPUs (AMD EPYC 9755).", "r²SCAN+rVV10 relaxations of the surfaces that products leave behind, in our DFT code, with other functionals' single points, 2 runs (79 to 89 atoms): 446 to 1,285 s each on 32 vCPUs (AMD EPYC, Intel Xeon).", "basin hopping on the learned potentials PET-MAD-XS and PET-MAD-S (1.6), 2 runs (92 atoms): 1,907 to 2,039 s each on 16 vCPUs (AMD EPYC, Intel Xeon).", "random changes to structures, with no calculation, 2 runs: 5 to 6 s each on 4 vCPUs (AMD EPYC, Intel Xeon).", "relaxations with a learned potential, and not DFT, 6 runs (92 atoms): 1 to 34 s each on one shared H100.", "r²SCAN+rVV10 relaxations of a coverage's candidates in our DFT code, with other functionals' single points (92 atoms): 1,976 s on 32 vCPUs (AMD EPYC).", "a look for atoms to remove, on the learned potential PET-MAD-S (1.6): 51 s on 32 vCPUs (AMD EPYC 9755)."]}